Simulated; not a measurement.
{"formula": "SrNiPu2N4", "space_group": "Cmcm", "property": "Bader charges", "method": {"name": "r²SCAN, with Bader's analysis of the density", "program": "our DFT code", "known_error": "In our tests on over 100 crystals, our DFT code's and VASP's mean charges of an element differed by 0.01 e in the median, and by about 0.3 e at most, in perchlorates, where our DFT code's match a calculation with all the electrons."}, "notes": ["Sites are numbered by element in the order of the structure's list, and are given only where an element's atoms differ by 0.05 e or more.", "A Bader charge is not an oxidation state: in a salt it's usually smaller, and in an alloy it also counts how the atoms share the space.", "Our own script averages the atoms' charges, and gives any maximum of the density on a bond between two like atoms of a non-metal or metalloid to those atoms.", "Electrons between the atoms, as in an electride, count as an atom's unless the density has a maximum there.", "The values leave out spin–orbit coupling.", "The remaining notes are on the crystal's structure and ground state.", "A partly filled 5f shell has several states in r²SCAN, and a calculation can end in one that is up to 0.1 eV per atom above the lowest, with another gap and another ranking of the magnetic orders. In our tests, r²SCAN's volumes for metals with moments on plutonium ran from 6% too small to 10% too large.", "The ground state's moments on plutonium are the spins alone, without the orbital moments that spin–orbit coupling brings. The real moments on plutonium, and their order, may be quite different, and in many such metals they vanish.", "DFT can miss strong correlation in the 5f bands of plutonium, so the real states at the Fermi level may be quite different.", "r²SCAN can give a metal moments that are too large, or that the real one lacks, and can choose the wrong order."], "caution": "The crystal's structure or ground state is in some doubt; see the notes after the results.", "values": {"mean_charges_e": {"Sr": 1.49, "Ni": 0.6, "Pu": 1.98, "N": -1.51}, "charges_of_unlike_sites_e": {"N1": -1.6, "N2": -1.47, "N3": -1.49}, "mean_basin_volumes_Å3": {"Sr": 17.5, "Ni": 10.7, "Pu": 16.4, "N": 13.7}}, "structure": {"cell": {"a": 3.483, "b": 11.562, "c": 11.498}, "sites": [["Sr", "4c", 0, 0.0949, 0.25], ["Ni", "4c", 0, 0.8231, 0.25], ["Pu", "8f", 0, 0.3677, 0.0575], ["N", "4a", 0, 0, 0], ["N", "4c", 0, 0.4185, 0.25], ["N", "8f", 0, 0.2582, 0.6051]], "relaxed_in": "r²SCAN", "starting_structure": "a calculated one from the Alexandria database"}, "ground_state": {"method": "r²SCAN", "program": "our DFT code", "energy_above_hull_meV_per_atom": 0, "magnetic_order": "ferrimagnetic"}, "notes_on_the_results": {"notes": ["The remaining notes are on the crystal's structure and ground state.", "Without a U, r²SCAN may turn an insulating nitride with moments into a metal: in our tests HSE06 opened a gap of over 0.3 eV in 12 of 40 such metals."]}, "run_times": {"this_property": ["Our DFT code, r²SCAN single point with Bader charges (16 atoms, 450 k-points, spin-polarised): 6.0 min on 16 vCPUs (AMD EPYC)."]}}